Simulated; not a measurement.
{"formula": "LaScMg4", "space_group": "Cm", "property": "Bader charges", "method": {"name": "r²SCAN, with Bader's analysis of the density", "program": "our DFT code", "known_error": "In our tests on over 100 crystals, our DFT code's and VASP's mean charges of an element differed by 0.01 e in the median, and by about 0.3 e at most, in perchlorates, where our DFT code's match a calculation with all the electrons."}, "notes": ["A Bader charge is not an oxidation state: in a salt it's usually smaller, and in an alloy it also counts how the atoms share the space.", "Our own script averages the atoms' charges, and gives any maximum of the density on a bond between two like atoms of a non-metal or metalloid to those atoms.", "Electrons between the atoms, as in an electride, count as an atom's unless the density has a maximum there."], "caution": "Some of these results are doubtful; see the notes after them.", "values": {"mean_charges_e": {"La": 0.15, "Sc": 0.46, "Mg": null}, "mean_basin_volumes_Å3": {"La": 33.7, "Sc": 23.6, "Mg": 22.4}, "electrons_outside_the_atoms_per_formula_unit": null}, "structure": {"cell": {"a": 12.656, "b": 3.285, "c": 9.048, "beta": 124.2}, "sites": [["La", "2a", 0, 0, 0], ["Sc", "2a", 0.2059, 0, 0.6549], ["Mg", "2a", 0.4663, 0, 0.3184], ["Mg", "2a", 0.4803, 0, 0.6569], ["Mg", "2a", 0.7401, 0, -0.0026], ["Mg", "2a", 0.7512, 0, 0.3692]], "relaxed_in": "r²SCAN", "starting_structure": "a calculated one from the Alexandria database"}, "ground_state": {"method": "r²SCAN", "program": "our DFT code", "energy_above_hull_meV_per_atom": 105, "magnetic_order": "ferromagnetic", "kind_of_order_is_decided_in_this_method": false}, "notes_on_the_results": {"notes": ["The density has maxima away from the nuclei, whose 0.92 electrons per formula unit belong to no atom.", "Some are so faint that a small change of the density could remove them. Mg has +0.08 e with them and about −0.15 without, so its charge is not settled.", "The basins leave out 6% of the cell, where the density is under 0.001 electrons per bohr³ or belongs to no atom.", "The remaining notes are on the crystal's structure and ground state.", "The magnetic order is undecided, since the lowest states are too close to rank with confidence. DFT often gives a metal weak moments that the real one lacks, so this one's may not be real."]}, "run_times": {"this_property": ["Our DFT code, r²SCAN single point with Bader charges (6 atoms, 648 k-points, spin-polarised): 41 s on 16 vCPUs (AMD EPYC)."]}}